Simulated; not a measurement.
{"property": "XPS core-level shifts at a defect", "host": "germanium", "formula": "Ge", "space_group": "Fd-3m", "defect": "In on a site of Ge next to an interstitial F", "symbol": "In_Ge–F_i(0)", "charge": 0, "series": ["Core-level shifts of In in germanium", "Core-level shifts of F in germanium", "Core-level shifts of the host's atoms around a guest on a site of Ge next to an interstitial F in germanium"], "method": "Every value is calculated by DFT, and not measured, in the plane-wave PAW program VASP 6.6.1. The cell has 216 sites, on the measured lattice (at 298 K, doi:10.1107/S0021889875010965), with one mean-value k-point, a cutoff of 410 eV, a finer grid for the density than usual and the PAW files F, Ge_GW and In_d. The Ge that gets a hole has Ge_d_GW instead, whose d shell is in the valence, both with the hole and without, but not in the relaxation or the table of atoms. The start is the lowest state of this charge in an earlier search of many sites, shapes and spins, in r²SCAN and HSE06. Its relaxation is in the meta-GGA r²SCAN, as a closed shell. That state's bonds, charges and core levels are used to choose at most three atoms, within 5.5 Å of the defect. On that structure, r²SCAN, the screened hybrid HSE06 and the GGA PBEsol give each one's binding energy as the difference of two total energies (ΔSCF), without and with a whole core hole. Its electron leaves the cell, the valence electrons relax, and the atoms and the other core electrons are held. The hole has no spin, and there is no spin–orbit coupling. Such an energy holds a constant of the PAW file, so only its shift is given, from a reference in the same supercell. Our own code aligns each cell with the perfect one by its far atoms' core levels, and takes out the potential of a charged defect's images, as Kumagai and Oba's point charges (Phys. Rev. B 89, 195205) in the crystal's calculated static permittivity. Bader charges are from critic2, with the smooth valence density summed in the whole density's basins, so they can differ from all-electron ones. The warm-ups start from neutral atoms' density, which in a charged cell draws a harmless warning from VASP's mixer (BRMIX).", "definitions": "A positive shift is to a higher binding energy. It's that between two peaks of one sample, with one Fermi level, in the limit of few defects. A defect that moves the Fermi level also moves all the peaks together, which isn't counted. A charged defect's own potential is counted, with no screening by free carriers or by a nearby defect of the other sign. The initial-state part is from the Kohn–Sham core level in the ground state, and the screening part is the rest, which is negative where the electrons screen the hole better than at the reference. The final state is the one that an SCF with a closed shell reached, and there are no satellites, widths or intensities. Few atoms lie beside a dilute defect, so a shift doesn't show that its peak could be seen. A small v is a vacancy.", "lab_check": "This method missed its lab check, whose mark was a mean miss of 25%. On 36 shifts of a host's atom with one or two known bonds changed, r²SCAN's mean miss was 0.63 eV, or 56% of the measured shifts' mean size (59% in HSE06 and 52% in PBEsol). Of the 34 that were measured at 0.3 eV or more, it gave 33 the right sign and 1 almost no shift, but it gave the smaller shift of Si–H in silicon the wrong sign. All are lines of O, C, Si, Ge or As, so no metal's line was checked, and none was measured at a lone defect in a bulk crystal. They are of the same bond at a surface, at an interface or in a film, where its strain, screening and charge differ. Our shift was too large in 13 of the 14 where our defect was charged (mostly O–H), and too small in 15 of the 22 where it was neutral. On 6 shifts between two forms of a guest, mostly in heavily doped or implanted samples, r²SCAN's mean miss was 2.55 eV (89%), with every sign right. Most of that miss is from two shifts in SiO₂ between forms of opposite charge, which it made about 2.5 times too large.", "known_error": "In our tests in r²SCAN, a cell about twice as large moved 35 shifts at 16 charged defects by a mean 0.02 eV (1.5% of their mean size) and at most 0.08, and 12 shifts at 6 neutral ones by a mean 0.04 eV (6%) and at most 0.15, at a deep defect in silicon. A cutoff of 600 eV with harder PAW files for the light elements moved 20 shifts by a mean 0.01 eV (0.7%). Like atoms' core levels in the perfect cells differ by up to 0.04 eV, and mostly by under 0.01, so a shift of under 0.1 eV means little. Searching 61 defects again, with three times the random moves, found a lower state at 7 of their 183 stable charges (4%).", "notes": ["With one k-point, atoms that should be alike beside a deep defect in silicon can differ in their places and shifts, and the most shifted of them is the one given. This host's narrow gap probably gives it the same error."], "lines": [{"line": "In 3d", "atom": "In1", "which": "the defect's own In", "neighbours_in_r²SCAN": "1 F at 2.14 Å and 3 Ge at 2.52 to 2.53 Å", "Bader_charge_in_r²SCAN_e": 0.64, "against": "the line of In_Ge(-1) in the same crystal", "shift_eV": {"r²SCAN": 0.65, "HSE06": 0.65, "PBEsol": 0.55}, "agreement_between_methods": "The three methods agree on the sign. They span 0.10 eV, or 16% of their mean size.", "parts_in_r²SCAN_eV": {"initial_state": 0.45, "screening": 0.2}, "alignment_and_images_included_in_r²SCAN_eV": 0.16, "reference_sites_in_r²SCAN": [{"neighbours": "4 Ge at 2.55 to 2.56 Å", "Bader_charge_e": 0.38}]}, {"line": "F 1s", "atom": "F2", "which": "the defect's own F", "neighbours_in_r²SCAN": "1 Ge at 1.85 Å and 1 In at 2.14 Å", "Bader_charge_in_r²SCAN_e": -0.77, "against": "the line of F_i(-1) in the same crystal", "shift_eV": {"r²SCAN": 2.95, "HSE06": 3.03, "PBEsol": 2.69}, "agreement_between_methods": "The three methods agree on the sign. They span 0.34 eV, or 12% of their mean size.", "parts_in_r²SCAN_eV": {"initial_state": 2.47, "screening": 0.48}, "alignment_and_images_included_in_r²SCAN_eV": 0.18, "reference_sites_in_r²SCAN": [{"neighbours": "10 Ge at 2.37 to 2.86 Å", "Bader_charge_e": -0.85}]}, {"line": "Ge 2p", "atom": "Ge3", "which": "the Ge whose bonds the defect changes most, or one of several such, which is on or near a site of its own, 1.8 Å from the nearest part of the defect", "neighbours_in_r²SCAN": "1 F at 1.85 Å and 3 Ge at 2.42 to 2.43 Å", "Bader_charge_in_r²SCAN_e": 0.45, "against": "the line of Ge in the perfect crystal", "shift_eV": {"r²SCAN": 0.67, "HSE06": 0.71, "PBEsol": 0.56}, "agreement_between_methods": "The three methods agree on the sign. They span 0.15 eV, or 23% of their mean size.", "parts_in_r²SCAN_eV": {"initial_state": 0.47, "screening": 0.2}, "alignment_and_images_included_in_r²SCAN_eV": 0.04, "reference_sites_in_r²SCAN": [{"neighbours": "4 Ge at 2.45 Å", "Bader_charge_e": 0.0}]}], "structure_in_r²SCAN": {"shape": "One In lies 0.69 Å from a 4-fold site of Ge, with 1 F at 2.14 Å and 3 Ge at 2.52 to 2.53 Å. One F lies between the sites, with 1 Ge at 1.85 Å and 1 In at 2.14 Å. Those two atoms are 2.14 Å apart.", "largest_force_eV_per_Å": 0.03, "triplet_above_the_closed_shell_at_this_structure_and_k_point_eV": 0.7, "nearest_and_most_shifted_atoms": {"columns": "atom, x, y and z (Å from the defect's middle), Bader charge (e), and initial-state shift (eV; F 1s, Ge 2p and In 3d) from its own site in the perfect crystal, or for one of the defect's own atoms from its reference. The initial-state shifts of Ge are rough here, with the d shell frozen, which has moved them by up to 0.6 eV, or more than their size", "rows": ["In1 -0.443 -0.866 -0.450 +0.64 +0.45", "F2 0.443 0.867 0.450 -0.77 +2.47", "Ge3 1.708 1.367 1.699 +0.45 +0.45", "Ge4 1.502 -1.990 -1.584 -0.15 -0.46", "Ge5 -1.585 -2.000 1.488 -0.15 -0.46", "Ge6 -1.650 1.009 -1.656 -0.12 -0.54", "Ge7 -0.038 2.511 2.930 +0.00 -0.03", "Ge8 2.938 2.508 -0.052 +0.00 -0.03", "Ge9 -0.024 -3.330 -2.942 -0.01 -0.04", "Ge10 -2.941 -3.339 -0.033 -0.01 -0.06", "Ge11 -1.442 3.777 1.353 +0.02 +0.09", "Ge12 1.362 3.777 -1.451 +0.02 +0.09", "Ge13 2.804 -0.500 2.796 -0.02 +0.10", "Ge14 -3.000 -0.451 -3.012 +0.00 -0.15", "Ge15 -2.885 2.378 -0.074 +0.02 -0.01", "Ge16 -0.064 2.375 -2.894 +0.02 -0.02", "Ge17 4.201 0.972 4.197 -0.01 +0.10"]}, "references": {"F_i(-1)": "One F lies between the sites, with 10 Ge at 2.37 to 2.86 Å.", "In_Ge(-1)": "One In lies on a 4-fold site of Ge, with 4 Ge at 2.55 to 2.56 Å."}, "primitive_cell_Å": ["0.0000 2.8289 -2.8289", "-2.8285 -2.8288 0.0000", "0.0000 2.8289 2.8289"], "supercell_matrix": [[3, 6, 3], [3, 0, 3], [3, 0, -3]], "nearest_image_Å": 17}, "run_times": ["r²SCAN relaxation in VASP, with core levels and a triplet's single point, 3 runs (216 to 217 atoms): 946 to 5,071 s each on 16 vCPUs (AMD EPYC).", "r²SCAN relaxation of the perfect cell in VASP, with core levels (216 atoms): 403 s on 16 vCPUs (AMD EPYC).", "r²SCAN single point in VASP, and its Bader charges in critic2, 4 runs (216 to 217 atoms): 897 to 1,464 s each on 16 vCPUs (AMD EPYC, Intel Xeon).", "r²SCAN single points without a core hole and with each, in VASP, from a semilocal warm-up, 5 runs (216 to 217 atoms): 1,184 to 2,458 s each on 16 vCPUs (AMD EPYC, Intel Xeon).", "HSE06 single point without a core hole, in VASP, from a semilocal warm-up, 6 runs (216 to 217 atoms): 1,335 to 2,888 s each on 16 vCPUs (AMD EPYC, Intel Xeon).", "HSE06 single point with a core hole, in VASP, from a semilocal warm-up, 6 runs (216 to 217 atoms): 1,678 to 2,490 s each on 16 vCPUs (AMD EPYC, Intel Xeon).", "PBEsol single points without a core hole and with each, in VASP, from a semilocal warm-up, 5 runs (216 to 217 atoms): 379 to 1,046 s each on 16 vCPUs (AMD EPYC, Intel Xeon).", "PBEsol single point without a core hole, in VASP, from a semilocal warm-up (216 atoms): 180 s on 16 vCPUs (AMD EPYC)."]}